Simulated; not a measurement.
{"series": "Co on Al's site in Al2O3, at each charge, as a scatterer of heat", "what_changes": "the charge", "about": "These values are gathered from the members' own records, and the series may have further members that aren't given here. A pair of members is compared in the methods that have both. The methods disagree on it if two put it in opposite orders, each by more than any stated margin, and it's otherwise too close to tell if one is within that margin. Signs are counted likewise. A percentage is null where the mean size is within the margin. Agreement between methods doesn't show that they're right.", "quantities": [{"quantity": "the thermal resistivity that 1e20 defects per cm³ add at 300 K, in m K/kW", "methods_and_checks": ["Each value is from VASP's force constants in that method, our T-matrix for one defect, and phono3py's Boltzmann equation, with our own sum over the three lowest branches. HSE06 and PBEsol take part of their force constants from r²SCAN, so the three aren't independent. Scattering by free carriers is left out, and for dopants that give them the measured added resistivity is typically four times r²SCAN's. For other impurities r²SCAN's is typically off by a factor of 1.6, either way. Both missed our pass mark of 1.5. Defects nearly always lower the conductivity, so the tally of signs says little here."], "members": [{"member": "a charge of 0", "r²SCAN": 1.9, "HSE06": 1.73, "PBEsol": 2.05}, {"member": "a charge of −1", "r²SCAN": 5.24, "HSE06": 5.0, "PBEsol": 5.7}], "agreement": {"all methods": {"on_each_member's_sign": {"agree": 2, "disagree": 0}, "on_each_pair's_order": {"agree": 1, "disagree": 0}}, "HSE06 against r²SCAN": {"on_each_member's_sign": {"agree": 2, "disagree": 0}, "on_each_pair's_order": {"agree": 1, "disagree": 0}, "mean_difference": -0.205, "mean_absolute_difference_as_percent_of_the_mean_size": 5.7, "mean_absolute_difference_in_changes_between_members_as_percent_of_their_mean_size": 2.1}, "PBEsol against r²SCAN": {"on_each_member's_sign": {"agree": 2, "disagree": 0}, "on_each_pair's_order": {"agree": 1, "disagree": 0}, "mean_difference": 0.305, "mean_absolute_difference_as_percent_of_the_mean_size": 8.5, "mean_absolute_difference_in_changes_between_members_as_percent_of_their_mean_size": 9.3}}}, {"quantity": "the fall in the conductivity, as a mean over directions, at 300 K with 1e20 defects per cm³, in per cent", "methods_and_checks": ["Each value is from VASP's force constants in that method, our T-matrix for one defect, and phono3py's Boltzmann equation, with our own sum over the three lowest branches. HSE06 and PBEsol take part of their force constants from r²SCAN, so the three aren't independent. Scattering by free carriers is left out, and for dopants that give them the measured added resistivity is typically four times r²SCAN's. For other impurities r²SCAN's is typically off by a factor of 1.6, either way. Both missed our pass mark of 1.5. Defects nearly always lower the conductivity, so the tally of signs says little here."], "members": [{"member": "a charge of 0", "r²SCAN": 6.9, "HSE06": 6.0, "PBEsol": 6.9}, {"member": "a charge of −1", "r²SCAN": 16.9, "HSE06": 15.5, "PBEsol": 17.0}], "agreement": {"margin": 1.0, "all methods": {"on_each_member's_sign": {"agree": 2, "disagree": 0}, "on_each_pair's_order": {"agree": 1, "disagree": 0}}, "HSE06 against r²SCAN": {"on_each_member's_sign": {"agree": 2, "disagree": 0}, "on_each_pair's_order": {"agree": 1, "disagree": 0}, "mean_difference": -1.15, "mean_absolute_difference_as_percent_of_the_mean_size": 9.7, "mean_absolute_difference_in_changes_between_members_as_percent_of_their_mean_size": 5.0}, "PBEsol against r²SCAN": {"on_each_member's_sign": {"agree": 2, "disagree": 0}, "on_each_pair's_order": {"agree": 1, "disagree": 0}, "mean_difference": 0.05, "mean_absolute_difference_as_percent_of_the_mean_size": 0.4, "mean_absolute_difference_in_changes_between_members_as_percent_of_their_mean_size": 1.0}}}, {"quantity": "the guest's mean stiffness against being moved alone, as a change in per cent from that of the atom that it replaces", "methods_and_checks": ["Each value is from VASP's force constants in that method, our T-matrix for one defect, and phono3py's Boltzmann equation, with our own sum over the three lowest branches. HSE06 and PBEsol take part of their force constants from r²SCAN, so the three aren't independent. Scattering by free carriers is left out, and for dopants that give them the measured added resistivity is typically four times r²SCAN's. For other impurities r²SCAN's is typically off by a factor of 1.6, either way. Both missed our pass mark of 1.5."], "members": [{"member": "a charge of 0", "r²SCAN": 47.0, "HSE06": 54.0, "PBEsol": 51.0}, {"member": "a charge of −1", "r²SCAN": -23.0, "HSE06": -20.0, "PBEsol": -26.0}], "agreement": {"margin": 2.0, "all methods": {"on_each_member's_sign": {"agree": 2, "disagree": 0}, "on_each_pair's_order": {"agree": 1, "disagree": 0}}, "HSE06 against r²SCAN": {"on_each_member's_sign": {"agree": 2, "disagree": 0}, "on_each_pair's_order": {"agree": 1, "disagree": 0}, "mean_difference": 5.0, "mean_absolute_difference_as_percent_of_the_mean_size": 14.3, "mean_absolute_difference_in_changes_between_members_as_percent_of_their_mean_size": 5.7}, "PBEsol against r²SCAN": {"on_each_member's_sign": {"agree": 2, "disagree": 0}, "on_each_pair's_order": {"agree": 1, "disagree": 0}, "mean_difference": 0.5, "mean_absolute_difference_as_percent_of_the_mean_size": 10.0, "mean_absolute_difference_in_changes_between_members_as_percent_of_their_mean_size": 10.0}}}]}